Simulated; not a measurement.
{"formula": "C26H39Cl2N2O4Sc", "space_group": "C2", "property": "Bader charges", "method": {"name": "r²SCAN+rVV10, with Bader's analysis of the density", "program": "our DFT code", "known_error": "In our tests on over 100 crystals, our DFT code's and VASP's mean charges of an element differed by 0.01 e in the median, and by about 0.3 e at most, in perchlorates, where our DFT code's match a calculation with all the electrons."}, "notes": ["Sites are numbered by element in the order of the structure's list, and are given only where an element's atoms differ by 0.05 e or more.", "A Bader charge is not an oxidation state: in a salt it's usually smaller, and in an alloy it also counts how the atoms share the space.", "Our own script averages the atoms' charges, and gives any maximum of the density on a bond between two like atoms of a non-metal or metalloid to those atoms.", "The remaining notes are on the crystal's structure and ground state.", "In a crystal of molecules, the gap in r²SCAN+rVV10 was typically 35 to 45% narrower than by G₀W₀ in our tests."], "structure": {"cell": {"a": 11, "b": 14.118, "c": 8.283, "beta": 94}, "sites": [["N", "4c", 0.0993, -0.0025, 0.7716], ["H", "2a", 0, 0.6213, 0], ["H", "4c", 0.0208, 0.1789, 0.3614], ["H", "4c", 0.0338, 0.5167, 0.1909], ["H", "4c", 0.0706, 0.2758, 0.2491], ["H", "4c", 0.0607, 0.6548, 0.3871], ["H", "4c", 0.0651, 0.3712, 0.6202], ["H", "4c", 0.0966, 0.7085, 0.7832], ["H", "4c", 0.0922, 0.3185, 0.9948], ["H", "4c", 0.1001, 0.9513, 0.4255], ["H", "4c", 0.1171, 0.4327, 0.3097], ["H", "4c", 0.1188, 0.0934, 0.5785], ["H", "4c", 0.1217, 0.5708, 0.5282], ["H", "4c", 0.1433, 0.2738, 0.5444], ["H", "4c", 0.1634, 0.4627, 0.1151], ["H", "4c", 0.2037, 0.6746, 0.4922], ["H", "4c", 0.2102, 0.232, 0.0222], ["H", "4c", 0.2313, 0.3854, 0.8177], ["H", "4c", 0.2211, 0.6209, 0.202], ["H", "4c", 0.2123, 0.7737, 0.2352], ["H", "4c", 0.2415, 0.4382, 0.5267], ["Sc", "2a", 0, 0.0585, 0], ["C", "2a", 0, 0.6979, 0], ["C", "2a", 0, 0.898, 0], ["C", "4c", 0.0101, 0.2366, 0.7185], ["C", "4c", 0.0511, 0.8458, 0.8789], ["C", "4c", 0.0531, 0.7469, 0.877], ["C", "4c", 0.1002, 0.9062, 0.758], ["C", "4c", 0.1059, 0.3027, 0.6525], ["C", "4c", 0.1258, 0.4908, 0.224], ["C", "4c", 0.1447, 0.6205, 0.4337], ["C", "4c", 0.1475, 0.2667, 0.9339], ["C", "4c", 0.1678, 0.0346, 0.6387], ["C", "4c", 0.1712, 0.9495, 0.524], ["C", "4c", 0.2055, 0.312, 0.7921], ["C", "4c", 0.2056, 0.5702, 0.2982], ["O", "4c", 0.0679, 0.1944, 0.8622], ["O", "4c", 0.1474, 0.8689, 0.6276], ["Cl", "4c", 0.1935, 0.0683, 0.1656]], "relaxed_in": "r²SCAN+rVV10", "starting_structure": "a measured one from the Crystallography Open Database"}, "values": {"mean_charges_e": {"N": -1.28, "H": 0.03, "Sc": 2.04, "C": 0.21, "O": -1.13, "Cl": -0.74}, "charges_of_unlike_sites_e": {"H1": 0.06, "H2": 0.04, "H3": 0.01, "H4": 0.03, "H5": 0.01, "H6": 0.01, "H7": 0.08, "H8": 0.0, "H9": 0.06, "H10": -0.01, "H11": 0.02, "H12": 0.0, "H13": 0.01, "H14": 0.02, "H15": 0.01, "H16": 0.08, "H17": 0.06, "H18": 0.02, "H19": 0.02, "H20": 0.06, "C1": -0.03, "C2": -0.22, "C3": 0.46, "C4": -0.02, "C5": -0.05, "C6": 1.26, "C7": 0.0, "C8": -0.03, "C9": -0.02, "C10": 0.43, "C11": 0.36, "C12": 0.4, "C13": 0.0, "C14": 0.06}, "mean_basin_volumes_Å3": {"N": 13.1, "H": 6.5, "Sc": 9.5, "C": 8.6, "O": 13.4, "Cl": 34.1}}, "ground_state": {"method": "r²SCAN+rVV10", "program": "our DFT code", "energy_above_hull_meV_per_atom": 182, "magnetic_order": "none"}, "notes_on_the_results": {"notes": ["The remaining notes are on the crystal's structure and ground state.", "Its volume ends 6% smaller than in the measured structure from which it began. The calculation leaves out thermal and zero-point expansion."]}, "run_times": {"this_property": ["Our DFT code, r²SCAN+rVV10 single point with Bader charges (74 atoms, 75 k-points): 39 s on 16 vCPUs (AMD EPYC)."]}}